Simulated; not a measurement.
{"material": "amorphous Nb₀.₇La₀.₃O₂.₂ on 4H-SiC", "family": "amorphous insulators on GaN and silicon carbide", "design": {"channel": "4H-SiC", "host": "Nb", "guest": "La", "share": 0.3, "nitrogen": 0}, "what": "one periodic stack of amorphous Nb₀.₇La₀.₃O₂.₂ and 4H-SiC(0001), with two interfaces", "formula": "La9Nb21C120H24O78Si120", "method": "Quenched from the melt with the learned potential PET-MAD, and partly relaxed in r²SCAN with the channel's inner planes held. The barriers use this stack's line-up, HSE06 edges for the channel, and dielectric-dependent PBE0 edges for the vibrating glass. The channel is two mirrored halves, whose backs are capped with hydrogen and face each other across a gap.", "check_against_measurements": {"summary": "Barriers for holes were compared with 18 photoemission values from three groups, mostly of simple oxides on GaN. A change of insulator within one group's values was 0.63 eV off, against 1.03 eV for predicting no change, but among the metal oxides alone it was hardly better than predicting no change. Barriers for electrons failed the same check (1.6 eV off, no better than no change), and oxynitrides, the interface's own dipole and the other properties are unchecked.", "properties": {"barrier for holes": {"bar": "missed, with an error in a change of 0.63 eV, where 0.5 was allowed and predicting no change gives 1.03", "least_change_taken_as_resolved": "0.65 eV"}}, "failed": {"barrier for electrons": "an error in a change of 1.63 eV, against a bar of 0.50 and 1.60 for predicting no change"}}, "known_limit": "Against 12 measured cases on GaN and SiC, ten of this method's conduction edges were within about 0.8 eV, as often high as low. MgO's was about 3 eV too low, and that of an oxide of Al and Ti 1.5 eV too high. So a change in the barrier for electrons between insulators was no better than predicting none.", "caveats": ["By our own rule, a cell is partly crystallised if its cations' strongest Bragg peak is over half a perfect crystal's. Glassy ones have 0.15 to 0.4 of it, and some lie between.", "The hybrid's gaps of these glasses can miss those of real films by about 2 eV either way. Silica's is 9.9 eV against a measured 8.9 (Afanas'ev and Stesmans, 2000), and MgO's barriers on GaN are 2.3 eV for holes and 0.1 for electrons, against a measured 1.2 and 2.8 (Supardan and colleagues, 2019)."], "quench_ps": 13.8, "partly_crystallised": false, "strongest_bragg_peak_of_the_cations": 0.225, "barriers_ev": {"electrons": 0.183, "holes": 2.083}, "r2scan_gap_at_one_k_point_ev": 2.089, "largest_force_left_ev_angstrom": 0.086, "structure_from_learned_potential": {"lattice_angstrom": [[9.228, 5.328, 0.0], [-9.228, 5.328, 0.0], [0.0, 0.0, 48.601]], "sites_fractional": [["Si", 0.0022, 0.5015, 0.5638], ["Si", 0.1666, 0.8349, 0.5638], ["Si", 0.9999, 0.0015, 0.5642], ["Si", 0.1668, 0.3345, 0.5639], ["Si", 0.336, 0.6665, 0.5641], ["Si", 0.3322, 0.1647, 0.5633], ["Si", 0.5022, 0.4984, 0.5642], ["Si", 0.6649, 0.8305, 0.5635], ["Si", 0.4993, 0.9989, 0.5635], ["Si", 0.6675, 0.3331, 0.5645], ["Si", 0.8347, 0.6651, 0.5638], ["Si", 0.8335, 0.1646, 0.5651], ["C", 0.1691, 0.6684, 0.5514], ["C", 0.3324, 0.9989, 0.5506], ["C", 0.1662, 0.1676, 0.551], ["C", 0.3351, 0.4994, 0.5513], ["C", 0.4997, 0.8323, 0.5507], ["C", 0.5003, 0.3317, 0.5512], ["C", 0.6679, 0.6651, 0.551], ["C", 0.8326, 0.9989, 0.5515], ["C", 0.6684, 0.1669, 0.5517], ["C", 0.8345, 0.499, 0.551], ["C", 0.9997, 0.8341, 0.5513], ["C", 0.9992, 0.3329, 0.5514], ["Si", 0.1673, 0.6672, 0.5123], ["Si", 0.3329, 0.9996, 0.5119], ["Si", 0.1665, 0.167, 0.5121], ["Si", 0.3337, 0.4998, 0.5123], ["Si", 0.4997, 0.8329, 0.512], ["Si", 0.5, 0.3331, 0.5122], ["Si", 0.6669, 0.6663, 0.5121], ["Si", 0.8331, 0.9999, 0.5123], ["Si", 0.6674, 0.167, 0.5125], ["Si", 0.8334, 0.4996, 0.5122], ["Si", 0.9997, 0.8336, 0.5122], ["Si", 0.9994, 0.3331, 0.5123], ["C", 0.1667, 0.5, 0.4992], ["C", 0.3333, 0.8333, 0.4992], ["C", 0.1667, 1.0, 0.4992], ["C", 0.3333, 0.3333, 0.4992], ["C", 0.5, 0.6667, 0.4992], ["C", 0.5, 0.1667, 0.4992], ["C", 0.6667, 0.5, 0.4992], ["C", 0.8333, 0.8333, 0.4992], ["C", 0.6667, 1.0, 0.4992], ["C", 0.8333, 0.3333, 0.4992], ["C", 0.0, 0.6667, 0.4992], ["C", 0.0, 0.1667, 0.4992], ["Si", 0.1667, 0.5, 0.4602], ["Si", 0.3333, 0.8333, 0.4602], ["Si", 0.1667, 1.0, 0.4602], ["Si", 0.3333, 0.3333, 0.4602], ["Si", 0.5, 0.6667, 0.4602], ["Si", 0.5, 0.1667, 0.4602], ["Si", 0.6667, 0.5, 0.4602], ["Si", 0.8333, 0.8333, 0.4602], ["Si", 0.6667, 1.0, 0.4602], ["Si", 0.8333, 0.3333, 0.4602], ["Si", 0.0, 0.6667, 0.4602], ["Si", 0.0, 0.1667, 0.4602], ["C", 0.1667, 0.6667, 0.4473], ["C", 0.3333, 0.0, 0.4473], ["C", 0.1667, 0.1667, 0.4473], ["C", 0.3333, 0.5, 0.4473], ["C", 0.5, 0.8333, 0.4473], ["C", 0.5, 0.3333, 0.4473], ["C", 0.6667, 0.6667, 0.4473], ["C", 0.8333, 0.0, 0.4473], ["C", 0.6667, 0.1667, 0.4473], ["C", 0.8333, 0.5, 0.4473], ["C", 0.0, 0.8333, 0.4473], ["C", 0.0, 0.3333, 0.4473], ["Si", 0.1667, 0.6667, 0.4084], ["Si", 0.3333, 0.0, 0.4084], ["Si", 0.1667, 0.1667, 0.4084], ["Si", 0.3333, 0.5, 0.4084], ["Si", 0.5, 0.8333, 0.4084], ["Si", 0.5, 0.3333, 0.4084], ["Si", 0.6667, 0.6667, 0.4084], ["Si", 0.8333, 0.0, 0.4084], ["Si", 0.6667, 0.1667, 0.4084], ["Si", 0.8333, 0.5, 0.4084], ["Si", 0.0, 0.8333, 0.4084], ["Si", 0.0, 0.3333, 0.4084], ["C", 1.0, 0.5, 0.3956], ["C", 0.1667, 0.8333, 0.3956], ["C", 0.0, 0.0, 0.3956], ["C", 0.1667, 0.3333, 0.3956], ["C", 0.3333, 0.6667, 0.3956], ["C", 0.3333, 0.1667, 0.3956], ["C", 0.5, 0.5, 0.3956], ["C", 0.6667, 0.8333, 0.3956], ["C", 0.5, 1.0, 0.3956], ["C", 0.6667, 0.3333, 0.3956], ["C", 0.8333, 0.6667, 0.3956], ["C", 0.8333, 0.1667, 0.3956], ["Si", 1.0, 0.5, 0.3566], ["Si", 0.1667, 0.8333, 0.3566], ["Si", 0.0, 0.0, 0.3566], ["Si", 0.1667, 0.3333, 0.3566], ["Si", 0.3333, 0.6667, 0.3566], ["Si", 0.3333, 0.1667, 0.3566], ["Si", 0.5, 0.5, 0.3566], ["Si", 0.6667, 0.8333, 0.3566], ["Si", 0.5, 1.0, 0.3566], ["Si", 0.6667, 0.3333, 0.3566], ["Si", 0.8333, 0.6667, 0.3566], ["Si", 0.8333, 0.1667, 0.3566], ["C", 0.1667, 0.6667, 0.3437], ["C", 0.3333, 0.0, 0.3437], ["C", 0.1667, 0.1667, 0.3437], ["C", 0.3333, 0.5, 0.3437], ["C", 0.5, 0.8333, 0.3437], ["C", 0.5, 0.3333, 0.3437], ["C", 0.6667, 0.6667, 0.3437], ["C", 0.8333, 0.0, 0.3437], ["C", 0.6667, 0.1667, 0.3437], ["C", 0.8333, 0.5, 0.3437], ["C", 0.0, 0.8333, 0.3437], ["C", 0.0, 0.3333, 0.3437], ["H", 0.1667, 0.6667, 0.3216], ["H", 0.3333, 0.0, 0.3216], ["H", 0.1667, 0.1667, 0.3216], ["H", 0.3333, 0.5, 0.3216], ["H", 0.5, 0.8333, 0.3216], ["H", 0.5, 0.3333, 0.3216], ["H", 0.6667, 0.6667, 0.3216], ["H", 0.8333, 0.0, 0.3216], ["H", 0.6667, 0.1667, 0.3216], ["H", 0.8333, 0.5, 0.3216], ["H", 0.0, 0.8333, 0.3216], ["H", 0.0, 0.3333, 0.3216], ["Si", 0.9955, 0.5001, 0.9995], ["Si", 0.1652, 0.8371, 0.0008], ["Si", 0.0005, 0.0026, 0.0017], ["Si", 0.1654, 0.3385, 0.9992], ["Si", 0.3301, 0.6647, 0.9997], ["Si", 0.3311, 0.1715, 0.0011], ["Si", 0.5004, 0.5058, 0.0006], ["Si", 0.668, 0.8362, 0.9996], ["Si", 0.4975, 0.0019, 0.9986], ["Si", 0.6639, 0.3351, 0.9992], ["Si", 0.8317, 0.6692, 0.0004], ["Si", 0.8297, 0.1661, 0.9987], ["C", 0.1641, 0.668, 0.0123], ["C", 0.3333, 0.0036, 0.0128], ["C", 0.1654, 0.1713, 0.0128], ["C", 0.3315, 0.5014, 0.0134], ["C", 0.4984, 0.8346, 0.0111], ["C", 0.4986, 0.3363, 0.0128], ["C", 0.6665, 0.671, 0.0133], ["C", 0.8328, 0.0023, 0.013], ["C", 0.6639, 0.1665, 0.0119], ["C", 0.8312, 0.5008, 0.0127], ["C", 1.0, 0.836, 0.0136], ["C", 0.9965, 0.3337, 0.0121], ["Si", 0.166, 0.6665, 0.0516], ["Si", 0.3339, 0.0008, 0.0518], ["Si", 0.1666, 0.168, 0.052], ["Si", 0.3328, 0.5002, 0.0519], ["Si", 0.4998, 0.8336, 0.0512], ["Si", 0.5, 0.3338, 0.0518], ["Si", 0.6666, 0.6676, 0.0519], ["Si", 0.8331, 0.0004, 0.0518], ["Si", 0.6662, 0.1665, 0.0513], ["Si", 0.8329, 0.4998, 0.0516], ["Si", 1.0, 0.8336, 0.0522], ["Si", 0.9991, 0.3333, 0.0514], ["C", 0.1667, 0.5, 0.0646], ["C", 0.3333, 0.8333, 0.0646], ["C", 0.1667, 1.0, 0.0646], ["C", 0.3333, 0.3333, 0.0646], ["C", 0.5, 0.6667, 0.0646], ["C", 0.5, 0.1667, 0.0646], ["C", 0.6667, 0.5, 0.0646], ["C", 0.8333, 0.8333, 0.0646], ["C", 0.6667, 1.0, 0.0646], ["C", 0.8333, 0.3333, 0.0646], ["C", 0.0, 0.6667, 0.0646], ["C", 0.0, 0.1667, 0.0646], ["Si", 0.1667, 0.5, 0.1036], ["Si", 0.3333, 0.8333, 0.1036], ["Si", 0.1667, 1.0, 0.1036], ["Si", 0.3333, 0.3333, 0.1036], ["Si", 0.5, 0.6667, 0.1036], ["Si", 0.5, 0.1667, 0.1036], ["Si", 0.6667, 0.5, 0.1036], ["Si", 0.8333, 0.8333, 0.1036], ["Si", 0.6667, 1.0, 0.1036], ["Si", 0.8333, 0.3333, 0.1036], ["Si", 0.0, 0.6667, 0.1036], ["Si", 0.0, 0.1667, 0.1036], ["C", 0.1667, 0.6667, 0.1166], ["C", 0.3333, 0.0, 0.1166], ["C", 0.1667, 0.1667, 0.1166], ["C", 0.3333, 0.5, 0.1166], ["C", 0.5, 0.8333, 0.1166], ["C", 0.5, 0.3333, 0.1166], ["C", 0.6667, 0.6667, 0.1166], ["C", 0.8333, 0.0, 0.1166], ["C", 0.6667, 0.1667, 0.1166], ["C", 0.8333, 0.5, 0.1166], ["C", 0.0, 0.8333, 0.1166], ["C", 0.0, 0.3333, 0.1166], ["Si", 0.1667, 0.6667, 0.1554], ["Si", 0.3333, 0.0, 0.1554], ["Si", 0.1667, 0.1667, 0.1554], ["Si", 0.3333, 0.5, 0.1554], ["Si", 0.5, 0.8333, 0.1554], ["Si", 0.5, 0.3333, 0.1554], ["Si", 0.6667, 0.6667, 0.1554], ["Si", 0.8333, 0.0, 0.1554], ["Si", 0.6667, 0.1667, 0.1554], ["Si", 0.8333, 0.5, 0.1554], ["Si", 0.0, 0.8333, 0.1554], ["Si", 0.0, 0.3333, 0.1554], ["C", 1.0, 0.5, 0.1683], ["C", 0.1667, 0.8333, 0.1683], ["C", 0.0, 0.0, 0.1683], ["C", 0.1667, 0.3333, 0.1683], ["C", 0.3333, 0.6667, 0.1683], ["C", 0.3333, 0.1667, 0.1683], ["C", 0.5, 0.5, 0.1683], ["C", 0.6667, 0.8333, 0.1683], ["C", 0.5, 1.0, 0.1683], ["C", 0.6667, 0.3333, 0.1683], ["C", 0.8333, 0.6667, 0.1683], ["C", 0.8333, 0.1667, 0.1683], ["Si", 1.0, 0.5, 0.2072], ["Si", 0.1667, 0.8333, 0.2072], ["Si", 0.0, 0.0, 0.2072], ["Si", 0.1667, 0.3333, 0.2072], ["Si", 0.3333, 0.6667, 0.2072], ["Si", 0.3333, 0.1667, 0.2072], ["Si", 0.5, 0.5, 0.2072], ["Si", 0.6667, 0.8333, 0.2072], ["Si", 0.5, 1.0, 0.2072], ["Si", 0.6667, 0.3333, 0.2072], ["Si", 0.8333, 0.6667, 0.2072], ["Si", 0.8333, 0.1667, 0.2072], ["C", 0.1667, 0.6667, 0.2202], ["C", 0.3333, 0.0, 0.2202], ["C", 0.1667, 0.1667, 0.2202], ["C", 0.3333, 0.5, 0.2202], ["C", 0.5, 0.8333, 0.2202], ["C", 0.5, 0.3333, 0.2202], ["C", 0.6667, 0.6667, 0.2202], ["C", 0.8333, 0.0, 0.2202], ["C", 0.6667, 0.1667, 0.2202], ["C", 0.8333, 0.5, 0.2202], ["C", 0.0, 0.8333, 0.2202], ["C", 0.0, 0.3333, 0.2202], ["H", 0.1667, 0.6667, 0.2422], ["H", 0.3333, 0.0, 0.2422], ["H", 0.1667, 0.1667, 0.2422], ["H", 0.3333, 0.5, 0.2422], ["H", 0.5, 0.8333, 0.2422], ["H", 0.5, 0.3333, 0.2422], ["H", 0.6667, 0.6667, 0.2422], ["H", 0.8333, 0.0, 0.2422], ["H", 0.6667, 0.1667, 0.2422], ["H", 0.8333, 0.5, 0.2422], ["H", 0.0, 0.8333, 0.2422], ["H", 0.0, 0.3333, 0.2422], ["O", 0.9988, 0.498, 0.965], ["O", 0.3453, 0.0208, 0.646], ["O", 0.2366, 0.0977, 0.8273], ["O", 0.9219, 0.2149, 0.7545], ["O", 0.0398, 0.8478, 0.7307], ["O", 0.3256, 0.3896, 0.8265], ["O", 0.5018, 0.5155, 0.9676], ["Nb", 0.4641, 0.5471, 0.8539], ["La", 0.7187, 0.2566, 0.9285], ["O", 0.665, 0.3389, 0.5983], ["Nb", 0.7233, 0.5106, 0.8798], ["O", 0.8066, 0.8608, 0.7292], ["Nb", 0.9225, 0.8564, 0.7566], ["O", 0.0022, 0.0058, 0.9671], ["O", 0.0839, 0.1379, 0.7082], ["O", 0.3296, 0.9023, 0.7926], ["O", 0.1354, 0.1242, 0.6442], ["O", 0.0275, 0.3248, 0.6432], ["O", 0.549, 0.3207, 0.647], ["O", 0.8399, 0.6519, 0.5976], ["O", 0.8148, 0.6452, 0.7745], ["Nb", 0.7485, 0.4852, 0.7956], ["O", 0.1437, 0.4222, 0.7194], ["Nb", 0.8837, 0.1048, 0.7874], ["O", 0.3175, 0.1666, 0.9663], ["O", 0.861, 0.1979, 0.8652], ["O", 0.3411, 0.5426, 0.6434], ["O", 0.0532, 0.2855, 0.8059], ["Nb", 0.1057, 0.2664, 0.7365], ["O", 0.1833, 0.6767, 0.9228], ["Nb", 0.5212, 0.7103, 0.627], ["O", 0.6348, 0.9032, 0.841], ["O", 0.0372, 0.837, 0.6447], ["O", 0.8216, 0.1514, 0.9648], ["O", 0.9237, 0.6408, 0.8809], ["O", 0.1573, 0.3403, 0.5977], ["O", 0.563, 0.0327, 0.8903], ["Nb", 0.3294, 0.0205, 0.9444], ["O", 0.6493, 0.817, 0.5969], ["La", 0.9666, 0.7194, 0.9308], ["La", 0.3992, 0.135, 0.8728], ["O", 0.1528, 0.838, 0.598], ["O", 0.839, 0.1556, 0.5992], ["O", 0.7546, 0.5423, 0.831], ["O", 0.2524, 0.8994, 0.855], ["O", 0.2165, 0.9456, 0.9138], ["O", 0.548, 0.402, 0.787], ["O", 0.7703, 0.8882, 0.7868], ["O", 0.1419, 0.2174, 0.8713], ["O", 0.5149, 0.5005, 0.598], ["O", 0.4963, 0.9991, 0.5964], ["Nb", 0.4108, 0.4796, 0.7857], ["O", 0.7106, 0.0918, 0.7948], ["O", 0.8559, 0.8646, 0.9187], ["O", 0.5428, 0.637, 0.8186], ["Nb", 0.9735, 0.1381, 0.627], ["O", 0.951, 0.0515, 0.8262], ["La", 0.5225, 0.8419, 0.7944], ["Nb", 0.8528, 0.9848, 0.944], ["O", 0.8463, 0.0232, 0.6516], ["O", 0.2129, 0.4235, 0.9127], ["O", 0.7001, 0.505, 0.9175], ["O", 0.5357, 0.8588, 0.6457], ["O", 0.9709, 0.4153, 0.9098], ["O", 0.6873, 0.855, 0.9655], ["O", 0.8983, 0.4315, 0.7959], ["Nb", 0.1723, 0.4926, 0.6258], ["O", 0.1727, 0.8562, 0.9668], ["O", 0.2601, 0.5622, 0.7972], ["O", 0.1119, 0.6727, 0.8251], ["O", 0.1338, 0.6321, 0.6425], ["O", 0.684, 0.3216, 0.8775], ["Nb", 0.018, 0.2912, 0.8897], ["O", 0.92, 0.1428, 0.9158], ["O", 0.0068, 0.0137, 0.5981], ["O", 0.3759, 0.6355, 0.8683], ["La", 0.5914, 0.1106, 0.6339], ["O", 0.0198, 0.5193, 0.5977], ["Nb", 0.643, 0.475, 0.6263], ["O", 0.8387, 0.6793, 0.9677], ["La", 0.804, 0.801, 0.8299], ["O", 0.3393, 0.655, 0.5981], ["O", 0.8317, 0.5334, 0.6439], ["La", 0.4265, 0.3911, 0.931], ["O", 0.2724, 0.3394, 0.7629], ["Nb", 0.0831, 0.4856, 0.8144], ["Nb", 0.1427, 0.2022, 0.8331], ["O", 0.1684, 0.3545, 0.9656], ["O", 0.0901, 0.4437, 0.8526], ["Nb", 0.6566, 0.0703, 0.857], ["O", 0.5418, 0.1196, 0.8378], ["O", 0.4674, 0.397, 0.8773], ["O", 0.6582, 0.3311, 0.9661], ["O", 0.0203, 0.8495, 0.8019], ["La", 0.9555, 0.9239, 0.6907], ["Nb", 0.1952, 0.887, 0.8166], ["Nb", 0.1597, 0.5146, 0.9417], ["O", 0.4625, 0.1871, 0.9219], ["La", 0.1754, 0.679, 0.8749], ["O", 0.4806, 0.0014, 0.9638], ["Nb", 0.2056, 0.0167, 0.6256], ["Nb", 0.9955, 0.6682, 0.6255], ["O", 0.027, 0.0549, 0.7667], ["O", 0.3202, 0.1488, 0.5968], ["O", 0.6352, 0.6387, 0.6435], ["O", 0.3113, 0.6454, 0.966], ["O", 0.6605, 0.6558, 0.8684], ["O", 0.4931, 0.6395, 0.7656]]}, "structure_after_r2scan": {"lattice_angstrom": [[9.228, 5.328, 0.0], [-9.228, 5.328, 0.0], [0.0, 0.0, 48.601]], "sites_fractional": [["Si", 0.0021, 0.501, 0.5637], ["Si", 0.1663, 0.8343, 0.5636], ["Si", 0.9999, 0.001, 0.5641], ["Si", 0.1668, 0.3339, 0.5639], ["Si", 0.336, 0.6661, 0.564], ["Si", 0.3322, 0.1644, 0.5631], ["Si", 0.5019, 0.4979, 0.5641], ["Si", 0.6648, 0.8301, 0.5634], ["Si", 0.499, 0.9983, 0.5635], ["Si", 0.6674, 0.3325, 0.5643], ["Si", 0.8344, 0.6646, 0.5637], ["Si", 0.8332, 0.1641, 0.5649], ["C", 0.1691, 0.668, 0.5514], ["C", 0.3325, 0.9985, 0.5506], ["C", 0.1665, 0.1673, 0.551], ["C", 0.3349, 0.499, 0.5513], ["C", 0.4998, 0.8321, 0.5507], ["C", 0.5001, 0.3313, 0.5512], ["C", 0.6679, 0.6648, 0.551], ["C", 0.8325, 0.9984, 0.5514], ["C", 0.668, 0.1663, 0.5517], ["C", 0.8344, 0.4986, 0.551], ["C", 0.9995, 0.8336, 0.5512], ["C", 0.9991, 0.3325, 0.5515], ["Si", 0.1674, 0.6672, 0.5123], ["Si", 0.3329, 0.9994, 0.512], ["Si", 0.1665, 0.1669, 0.5121], ["Si", 0.3337, 0.4997, 0.5123], ["Si", 0.4996, 0.8328, 0.5121], ["Si", 0.5, 0.3329, 0.5122], ["Si", 0.667, 0.6662, 0.5122], ["Si", 0.8331, 0.9997, 0.5123], ["Si", 0.6673, 0.1669, 0.5125], ["Si", 0.8334, 0.4994, 0.5122], ["Si", 0.9996, 0.8335, 0.5122], ["Si", 0.9993, 0.333, 0.5124], ["C", 0.1667, 0.5, 0.4992], ["C", 0.3333, 0.8333, 0.4992], ["C", 0.1667, 1.0, 0.4992], ["C", 0.3333, 0.3333, 0.4992], ["C", 0.5, 0.6667, 0.4992], ["C", 0.5, 0.1667, 0.4992], ["C", 0.6667, 0.5, 0.4992], ["C", 0.8333, 0.8333, 0.4992], ["C", 0.6667, 1.0, 0.4992], ["C", 0.8333, 0.3333, 0.4992], ["C", 0.0, 0.6667, 0.4992], ["C", 0.0, 0.1667, 0.4992], ["Si", 0.1667, 0.5, 0.4602], ["Si", 0.3333, 0.8333, 0.4602], ["Si", 0.1667, 1.0, 0.4602], ["Si", 0.3333, 0.3333, 0.4602], ["Si", 0.5, 0.6667, 0.4602], ["Si", 0.5, 0.1667, 0.4602], ["Si", 0.6667, 0.5, 0.4602], ["Si", 0.8333, 0.8333, 0.4602], ["Si", 0.6667, 1.0, 0.4602], ["Si", 0.8333, 0.3333, 0.4602], ["Si", 0.0, 0.6667, 0.4602], ["Si", 0.0, 0.1667, 0.4602], ["C", 0.1667, 0.6667, 0.4473], ["C", 0.3333, 0.0, 0.4473], ["C", 0.1667, 0.1667, 0.4473], ["C", 0.3333, 0.5, 0.4473], ["C", 0.5, 0.8333, 0.4473], ["C", 0.5, 0.3333, 0.4473], ["C", 0.6667, 0.6667, 0.4473], ["C", 0.8333, 0.0, 0.4473], ["C", 0.6667, 0.1667, 0.4473], ["C", 0.8333, 0.5, 0.4473], ["C", 0.0, 0.8333, 0.4473], ["C", 0.0, 0.3333, 0.4473], ["Si", 0.1667, 0.6667, 0.4084], ["Si", 0.3333, 0.0, 0.4084], ["Si", 0.1667, 0.1667, 0.4084], ["Si", 0.3333, 0.5, 0.4084], ["Si", 0.5, 0.8333, 0.4084], ["Si", 0.5, 0.3333, 0.4084], ["Si", 0.6667, 0.6667, 0.4084], ["Si", 0.8333, 0.0, 0.4084], ["Si", 0.6667, 0.1667, 0.4084], ["Si", 0.8333, 0.5, 0.4084], ["Si", 0.0, 0.8333, 0.4084], ["Si", 0.0, 0.3333, 0.4084], ["C", 1.0, 0.5, 0.3956], ["C", 0.1667, 0.8333, 0.3956], ["C", 0.0, 0.0, 0.3956], ["C", 0.1667, 0.3333, 0.3956], ["C", 0.3333, 0.6667, 0.3956], ["C", 0.3333, 0.1667, 0.3956], ["C", 0.5, 0.5, 0.3956], ["C", 0.6667, 0.8333, 0.3956], ["C", 0.5, 1.0, 0.3956], ["C", 0.6667, 0.3333, 0.3956], ["C", 0.8333, 0.6667, 0.3956], ["C", 0.8333, 0.1667, 0.3956], ["Si", 1.0, 0.5, 0.3566], ["Si", 0.1667, 0.8333, 0.3566], ["Si", 0.0, 0.0, 0.3566], ["Si", 0.1667, 0.3333, 0.3566], ["Si", 0.3333, 0.6667, 0.3566], ["Si", 0.3333, 0.1667, 0.3566], ["Si", 0.5, 0.5, 0.3566], ["Si", 0.6667, 0.8333, 0.3566], ["Si", 0.5, 1.0, 0.3566], ["Si", 0.6667, 0.3333, 0.3566], ["Si", 0.8333, 0.6667, 0.3566], ["Si", 0.8333, 0.1667, 0.3566], ["C", 0.1667, 0.6667, 0.3437], ["C", 0.3333, 0.0, 0.3437], ["C", 0.1667, 0.1667, 0.3437], ["C", 0.3333, 0.5, 0.3437], ["C", 0.5, 0.8333, 0.3437], ["C", 0.5, 0.3333, 0.3437], ["C", 0.6667, 0.6667, 0.3437], ["C", 0.8333, 0.0, 0.3437], ["C", 0.6667, 0.1667, 0.3437], ["C", 0.8333, 0.5, 0.3437], ["C", 0.0, 0.8333, 0.3437], ["C", 0.0, 0.3333, 0.3437], ["H", 0.1667, 0.6667, 0.3216], ["H", 0.3333, 0.0, 0.3216], ["H", 0.1667, 0.1667, 0.3216], ["H", 0.3333, 0.5, 0.3216], ["H", 0.5, 0.8333, 0.3216], ["H", 0.5, 0.3333, 0.3216], ["H", 0.6667, 0.6667, 0.3216], ["H", 0.8333, 0.0, 0.3216], ["H", 0.6667, 0.1667, 0.3216], ["H", 0.8333, 0.5, 0.3216], ["H", 0.0, 0.8333, 0.3216], ["H", 0.0, 0.3333, 0.3216], ["Si", 0.997, 0.4985, 0.9992], ["Si", 0.1663, 0.8354, 0.0008], ["Si", 0.0008, 0.0005, 0.0018], ["Si", 0.1647, 0.3358, 0.0002], ["Si", 0.3303, 0.6625, 0.9999], ["Si", 0.3321, 0.1697, 0.0007], ["Si", 0.4989, 0.5036, 0.0008], ["Si", 0.6681, 0.8334, 0.9996], ["Si", 0.4986, 0.9996, 0.999], ["Si", 0.664, 0.334, 0.9986], ["Si", 0.8326, 0.6667, 0.9999], ["Si", 0.8309, 0.1636, 0.9988], ["C", 0.1647, 0.6665, 0.0123], ["C", 0.3341, 0.0022, 0.0128], ["C", 0.1662, 0.169, 0.0129], ["C", 0.3312, 0.4996, 0.0138], ["C", 0.4989, 0.8325, 0.0113], ["C", 0.499, 0.3348, 0.0127], ["C", 0.6671, 0.6685, 0.0131], ["C", 0.8331, 0.0, 0.0132], ["C", 0.6651, 0.166, 0.0117], ["C", 0.8318, 0.4989, 0.0123], ["C", 0.0002, 0.8339, 0.0134], ["C", 0.9962, 0.332, 0.0124], ["Si", 0.1659, 0.6662, 0.0515], ["Si", 0.3339, 0.0006, 0.0518], ["Si", 0.1668, 0.1675, 0.0519], ["Si", 0.3327, 0.4998, 0.052], ["Si", 0.4999, 0.833, 0.0512], ["Si", 0.5, 0.3335, 0.0516], ["Si", 0.6669, 0.6673, 0.0517], ["Si", 0.833, 0.9999, 0.0519], ["Si", 0.6664, 0.1666, 0.0511], ["Si", 0.833, 0.4993, 0.0513], ["Si", 0.9998, 0.8331, 0.052], ["Si", 0.9988, 0.333, 0.0514], ["C", 0.1667, 0.5, 0.0646], ["C", 0.3333, 0.8333, 0.0646], ["C", 0.1667, 1.0, 0.0646], ["C", 0.3333, 0.3333, 0.0646], ["C", 0.5, 0.6667, 0.0646], ["C", 0.5, 0.1667, 0.0646], ["C", 0.6667, 0.5, 0.0646], ["C", 0.8333, 0.8333, 0.0646], ["C", 0.6667, 1.0, 0.0646], ["C", 0.8333, 0.3333, 0.0646], ["C", 0.0, 0.6667, 0.0646], ["C", 0.0, 0.1667, 0.0646], ["Si", 0.1667, 0.5, 0.1036], ["Si", 0.3333, 0.8333, 0.1036], ["Si", 0.1667, 1.0, 0.1036], ["Si", 0.3333, 0.3333, 0.1036], ["Si", 0.5, 0.6667, 0.1036], ["Si", 0.5, 0.1667, 0.1036], ["Si", 0.6667, 0.5, 0.1036], ["Si", 0.8333, 0.8333, 0.1036], ["Si", 0.6667, 1.0, 0.1036], ["Si", 0.8333, 0.3333, 0.1036], ["Si", 0.0, 0.6667, 0.1036], ["Si", 0.0, 0.1667, 0.1036], ["C", 0.1667, 0.6667, 0.1166], ["C", 0.3333, 0.0, 0.1166], ["C", 0.1667, 0.1667, 0.1166], ["C", 0.3333, 0.5, 0.1166], ["C", 0.5, 0.8333, 0.1166], ["C", 0.5, 0.3333, 0.1166], ["C", 0.6667, 0.6667, 0.1166], ["C", 0.8333, 0.0, 0.1166], ["C", 0.6667, 0.1667, 0.1166], ["C", 0.8333, 0.5, 0.1166], ["C", 0.0, 0.8333, 0.1166], ["C", 0.0, 0.3333, 0.1166], ["Si", 0.1667, 0.6667, 0.1554], ["Si", 0.3333, 0.0, 0.1554], ["Si", 0.1667, 0.1667, 0.1554], ["Si", 0.3333, 0.5, 0.1554], ["Si", 0.5, 0.8333, 0.1554], ["Si", 0.5, 0.3333, 0.1554], ["Si", 0.6667, 0.6667, 0.1554], ["Si", 0.8333, 0.0, 0.1554], ["Si", 0.6667, 0.1667, 0.1554], ["Si", 0.8333, 0.5, 0.1554], ["Si", 0.0, 0.8333, 0.1554], ["Si", 0.0, 0.3333, 0.1554], ["C", 1.0, 0.5, 0.1683], ["C", 0.1667, 0.8333, 0.1683], ["C", 0.0, 0.0, 0.1683], ["C", 0.1667, 0.3333, 0.1683], ["C", 0.3333, 0.6667, 0.1683], ["C", 0.3333, 0.1667, 0.1683], ["C", 0.5, 0.5, 0.1683], ["C", 0.6667, 0.8333, 0.1683], ["C", 0.5, 1.0, 0.1683], ["C", 0.6667, 0.3333, 0.1683], ["C", 0.8333, 0.6667, 0.1683], ["C", 0.8333, 0.1667, 0.1683], ["Si", 1.0, 0.5, 0.2072], ["Si", 0.1667, 0.8333, 0.2072], ["Si", 0.0, 0.0, 0.2072], ["Si", 0.1667, 0.3333, 0.2072], ["Si", 0.3333, 0.6667, 0.2072], ["Si", 0.3333, 0.1667, 0.2072], ["Si", 0.5, 0.5, 0.2072], ["Si", 0.6667, 0.8333, 0.2072], ["Si", 0.5, 1.0, 0.2072], ["Si", 0.6667, 0.3333, 0.2072], ["Si", 0.8333, 0.6667, 0.2072], ["Si", 0.8333, 0.1667, 0.2072], ["C", 0.1667, 0.6667, 0.2202], ["C", 0.3333, 0.0, 0.2202], ["C", 0.1667, 0.1667, 0.2202], ["C", 0.3333, 0.5, 0.2202], ["C", 0.5, 0.8333, 0.2202], ["C", 0.5, 0.3333, 0.2202], ["C", 0.6667, 0.6667, 0.2202], ["C", 0.8333, 0.0, 0.2202], ["C", 0.6667, 0.1667, 0.2202], ["C", 0.8333, 0.5, 0.2202], ["C", 0.0, 0.8333, 0.2202], ["C", 0.0, 0.3333, 0.2202], ["H", 0.1667, 0.6667, 0.2422], ["H", 0.3333, 0.0, 0.2422], ["H", 0.1667, 0.1667, 0.2422], ["H", 0.3333, 0.5, 0.2422], ["H", 0.5, 0.8333, 0.2422], ["H", 0.5, 0.3333, 0.2422], ["H", 0.6667, 0.6667, 0.2422], ["H", 0.8333, 0.0, 0.2422], ["H", 0.6667, 0.1667, 0.2422], ["H", 0.8333, 0.5, 0.2422], ["H", 0.0, 0.8333, 0.2422], ["H", 0.0, 0.3333, 0.2422], ["O", 0.0027, 0.4966, 0.9646], ["O", 0.3426, 0.0195, 0.6458], ["O", 0.2633, 0.0904, 0.8284], ["O", 0.9479, 0.213, 0.7554], ["O", 0.0625, 0.85, 0.7281], ["O", 0.3568, 0.3801, 0.8266], ["O", 0.4959, 0.5133, 0.9679], ["Nb", 0.4949, 0.5362, 0.8535], ["La", 0.7344, 0.2424, 0.9295], ["O", 0.6656, 0.3376, 0.5982], ["Nb", 0.7572, 0.497, 0.8767], ["O", 0.8275, 0.861, 0.7282], ["Nb", 0.9451, 0.8519, 0.7544], ["O", 0.0041, 0.0036, 0.9674], ["O", 0.1043, 0.1487, 0.7073], ["O", 0.3606, 0.8955, 0.7927], ["O", 0.1357, 0.1234, 0.6442], ["O", 0.0291, 0.3254, 0.643], ["O", 0.5474, 0.3213, 0.6465], ["O", 0.8398, 0.6519, 0.5976], ["O", 0.8455, 0.6446, 0.7741], ["Nb", 0.7818, 0.4804, 0.794], ["O", 0.1719, 0.4321, 0.7233], ["Nb", 0.9139, 0.1006, 0.7877], ["O", 0.3248, 0.1654, 0.9659], ["O", 0.8932, 0.1936, 0.8637], ["O", 0.3421, 0.5408, 0.6433], ["O", 0.0858, 0.2797, 0.8056], ["Nb", 0.1326, 0.2691, 0.7373], ["O", 0.1893, 0.6645, 0.9221], ["Nb", 0.5221, 0.7093, 0.6267], ["O", 0.6659, 0.8956, 0.8415], ["O", 0.0359, 0.8353, 0.6445], ["O", 0.8241, 0.1464, 0.965], ["O", 0.9545, 0.6283, 0.8794], ["O", 0.1578, 0.3387, 0.5977], ["O", 0.5985, 0.0276, 0.8907], ["Nb", 0.3351, 0.0164, 0.9448], ["O", 0.6502, 0.8168, 0.5968], ["La", 0.9797, 0.7037, 0.9311], ["La", 0.422, 0.122, 0.8729], ["O", 0.1525, 0.8367, 0.5979], ["O", 0.8385, 0.1555, 0.5991], ["O", 0.7863, 0.5311, 0.83], ["O", 0.273, 0.8867, 0.8557], ["O", 0.2271, 0.9415, 0.914], ["O", 0.581, 0.3964, 0.7864], ["O", 0.7979, 0.8834, 0.7863], ["O", 0.1656, 0.2078, 0.872], ["O", 0.5135, 0.4987, 0.5979], ["O", 0.4949, 0.9968, 0.5965], ["Nb", 0.442, 0.4725, 0.7853], ["O", 0.7426, 0.0877, 0.7971], ["O", 0.8627, 0.8473, 0.9197], ["O", 0.5735, 0.6292, 0.8183], ["Nb", 0.9748, 0.1398, 0.6262], ["O", 0.9816, 0.0438, 0.8258], ["La", 0.5507, 0.8356, 0.7946], ["Nb", 0.8534, 0.9677, 0.9437], ["O", 0.851, 0.0244, 0.6514], ["O", 0.2248, 0.4147, 0.9131], ["O", 0.7359, 0.4901, 0.9156], ["O", 0.5373, 0.8575, 0.6456], ["O", 0.9815, 0.3964, 0.9105], ["O", 0.6867, 0.8483, 0.9655], ["O", 0.93, 0.4263, 0.795], ["Nb", 0.1744, 0.4937, 0.6254], ["O", 0.1762, 0.8533, 0.9668], ["O", 0.2959, 0.5568, 0.7975], ["O", 0.1452, 0.6672, 0.8239], ["O", 0.1363, 0.6333, 0.6424], ["O", 0.7129, 0.3073, 0.8743], ["Nb", 0.0369, 0.2767, 0.8911], ["O", 0.9253, 0.1256, 0.9157], ["O", 0.007, 0.0131, 0.598], ["O", 0.4092, 0.6238, 0.8693], ["La", 0.5897, 0.1113, 0.6335], ["O", 0.0191, 0.5181, 0.5977], ["Nb", 0.6436, 0.4752, 0.6257], ["O", 0.8405, 0.6733, 0.9671], ["La", 0.8327, 0.7928, 0.8286], ["O", 0.3394, 0.6545, 0.5981], ["O", 0.8325, 0.529, 0.6434], ["La", 0.4904, 0.4003, 0.9318], ["O", 0.3032, 0.3332, 0.7626], ["Nb", 0.115, 0.4808, 0.8138], ["Nb", 0.1707, 0.1967, 0.8337], ["O", 0.1611, 0.349, 0.9667], ["O", 0.1201, 0.4372, 0.8515], ["Nb", 0.6858, 0.0642, 0.8567], ["O", 0.5566, 0.0948, 0.8378], ["O", 0.5011, 0.3871, 0.8766], ["O", 0.6554, 0.3309, 0.9652], ["O", 0.0536, 0.846, 0.8018], ["La", 0.9744, 0.9355, 0.6887], ["Nb", 0.2262, 0.8816, 0.8168], ["Nb", 0.1679, 0.5029, 0.9422], ["O", 0.4795, 0.1743, 0.9216], ["La", 0.2054, 0.6656, 0.8749], ["O", 0.4849, 0.9967, 0.9644], ["Nb", 0.2044, 0.0154, 0.6249], ["Nb", 0.9956, 0.6655, 0.6251], ["O", 0.0511, 0.0491, 0.7658], ["O", 0.3207, 0.1487, 0.5968], ["O", 0.6375, 0.6388, 0.6431], ["O", 0.3136, 0.6419, 0.9663], ["O", 0.6945, 0.6448, 0.8673], ["O", 0.5258, 0.6326, 0.7655]]}, "definitions": "The barrier for holes is the channel's valence edge less the insulator's, and that for electrons is the insulator's conduction edge less the channel's. By our own rule, the glass's valence edge passes over one filled level for every 20 anions, which in oxides usually puts it 0.2 to 0.7 eV under the highest, and with nitrogen can put it further. Its conduction edge passes over up to as many empty levels that are spread over fewer than ten atoms.", "run_times": ["r²SCAN and HSE06 on the channel's crystal (8 atoms): 8 s on 16 vCPUs (Intel Xeon).", "melt, quench and vibrations of the glass with PET-MAD, 6 runs (96 atoms): 1,632 to 2,655 s each on 4 vCPUs (AMD EPYC).", "r²SCAN relaxation of the glass in the DFT code, 6 runs (96 atoms): 173 to 681 s each on 16 vCPUs (AMD EPYC, Intel Xeon).", "levels of the glass in the DFT code, once with HSE06 and twice with dielectric-dependent PBE0, 6 runs (96 atoms): 316 to 1,322 s each on 16 vCPUs (AMD EPYC, Intel Xeon).", "melt and quench of the insulator on the channel with PET-MAD, 10 runs (276 atoms): 1,242 to 2,063 s each on 16 vCPUs (AMD EPYC).", "r²SCAN relaxation of the stack in the DFT code, 10 runs (372 atoms): 257 to 844 s each on 16 vCPUs (AMD EPYC, Intel Xeon)."]}